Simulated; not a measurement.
{"formula": "BiCuIrO5", "space_group": "Cc", "property": "dielectric response", "method": {"name": "PBEsol+U (U = 7 eV on Cu and 2.5 eV on Ir) perturbation theory, at 0 K", "program": "dft", "known_error": "In our tests of PBEsol on magnetic insulators, nearly all with a U, the electronic permittivity was typically 17% above the measured one (17 crystals, whose mean errors ran from 5 to 40%), and the static one typically 15% off, mostly too high, and at worst by about 43% (19, many measured at room temperature), but no tested crystal had a moment on a 4d or 5d metal."}, "notes": ["HSE06, or a U, can also open a gap in a crystal that is really a metal, and an insulator's response then doesn't apply to it.", "The remaining notes are on the crystal's structure and ground state.", "r²SCAN binds monovalent Cu in oxides too weakly against divalent Cu and the metal, by about 0.1 eV for each Cu atom in our test against measurement. So it makes Cu₂O unstable against CuO and Cu, though the real one is stable.", "Without a U, r²SCAN can turn an insulating oxide or halide with moments into a metal.", "The magnetic orders were compared without spin–orbit coupling, which is strong on Ir, and can change which is lowest.", "r²SCAN can give a metal moments that are too large, or that the real one lacks, and can choose the wrong order."], "caution": "Some of these results are doubtful; see the notes after them.", "values": {"static_permittivity": null, "electronic_permittivity": null, "ionic_permittivity": null, "refractive_index": null, "principal_refractive_indices": null, "birefringence": null, "reflectance_below_the_gap": null, "electronic_polarisability_Å3_per_formula_unit": null, "static_permittivity_tensor": null, "electronic_permittivity_tensor": null, "born_charges_e": null, "infrared_active_frequencies_cm-1": null, "permittivity_that_each_adds": null, "other_optical_frequencies_cm-1": null, "highest_polar_longitudinal_frequency_cm-1": null}, "structure": {"cell": {"a": 7.224, "b": 9.226, "c": 7.245, "beta": 119.46}, "sites": [["Bi", "4a", 0, 0.0715, 0], ["Cu", "4a", 0.0062, 0.4387, 0.9914], ["Ir", "4a", 0.2548, 0.2453, 0.7392], ["O", "4a", 0.0053, 0.1758, 0.4923], ["O", "4a", 0.0968, 0.2855, 0.876], ["O", "4a", 0.2422, 0.0368, 0.823], ["O", "4a", 0.2618, 0.4479, 0.6418], ["O", "4a", 0.445, 0.2053, 0.6372]], "relaxed_in": "r²SCAN", "starting_structure": "a calculated one from the Alexandria database"}, "ground_state": {"method": "r²SCAN", "program": "dft", "energy_above_hull_meV_per_atom": 98, "magnetic_order": "antiferromagnetic", "kind_of_order_is_decided_in_this_method": false}, "notes_on_the_results": {"notes": ["No permittivity is given. In r²SCAN the gap is under 0.3 eV, so the crystal was relaxed again in PBEsol+U, with a U of 7 eV on Cu and 2.5 eV on Ir. These results are for that crystal, and the structure that is given is the one from which it began. The new cell is 0.2% larger. In PBEsol+U the crystal has no gap, so it screens a steady field completely.", "The crystal has no gap in r²SCAN, and a separate run found one of 0.87 eV in HSE06. Spin–orbit coupling, which is left out, may narrow or close this gap. In our tests on 266 insulators with bismuth, it took 0.45 eV off the gap in the median, and up to 1.7.", "The remaining notes are on the crystal's structure and ground state.", "The crystal's relaxation began in space group C2/c with 16 atoms in the primitive cell, and didn't keep that symmetry.", "Started from a learned potential's guess instead, DFT relaxes the crystal into another form, with space group P-1 and 12.16 Å³ per atom, which is 41 meV per atom lower, and which the energy above the hull doesn't count."]}, "run_times": {"this_property": ["PBEsol+U single point, 5 runs (32 atoms, 24 k-points, spin-polarised): 66 s to 2.1 min each on 4 vCPUs (Intel Xeon), summing to 7.9 min.", "PBEsol+U single point, 2 runs: 54 s (32 atoms, 240 k-points) and 64 s (16 atoms, 504 k-points) on 16 vCPUs (Intel Xeon).", "PBEsol+U search for the lowest filling of the orbitals (32 atoms, 8 k-points, spin-polarised, light settings): 7.8 min on 4 vCPUs (Intel Xeon).", "PBEsol+U relaxation, 2 runs (32 atoms, 90 k-points, spin-polarised, 12 steps): 2.7 to 3.8 min each on 16 vCPUs (Intel Xeon).", "PBEsol+U single point with band energies (16 atoms, 504 k-points, bands at 329 k-points): 35 s on 16 vCPUs (AMD EPYC).", "Together these used 3.5 vCPU-hours."]}}